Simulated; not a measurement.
{"formula": "C6H8AgBF4N4", "space_group": "P-1", "property": "effective masses", "method": {"name": "r²SCAN+rVV10 without spin–orbit coupling or phonons, as the bare bands' conductivity masses, averaged over each edge's carriers at 300 K", "program": "The DFT code and BoltzTraP2 26.3.1", "known_error": "We have no test on crystals of molecules, whose masses depend strongly on the functional, and whose real carriers often hop as small polarons."}, "notes": ["A carrier's mass is the harmonic mean over directions.", "The distance to the next band is the least at one k-point, among the states within 0.1 eV of the edge.", "Values are capped at 50 mₑ. A heavier mass is only rough, and the interpolation's noise can make it far too light.", "Coordinates of k are in the reciprocal axes of the conventional cell.", "The remaining notes are on the crystal's structure and ground state.", "r²SCAN+rVV10 puts Cu's and Ag's filled d levels too high, so such a compound's gap is typically 0.6 to 1.1 eV too narrow, and can close."], "caution": "Some of these results are doubtful; see the notes after them.", "values": {"electron_mass_mₑ": 2.4, "electron_masses_by_direction_mₑ": {"at 18° from the normal to the bc plane": 1.3, "at 18° from b": 2.0, "normal to the ab plane": "over 50"}, "electron_density_of_states_mass_mₑ": 4.1, "effective_density_of_conduction_states_at_300_K_per_cm3": 2.1e+20, "conduction_bottom_at": "zone-boundary point k = (0.5, −0.5, 0)", "distance_to_the_next_conduction_band_eV": 0.25, "hole_mass_mₑ": 2.6, "hole_masses_by_direction_mₑ": {"at 4° from [110]": 0.97, "at 28° from [1−10]": 8.3, "normal to the ab plane": "over 50"}, "hole_density_of_states_mass_mₑ": 4.2, "effective_density_of_valence_states_at_300_K_per_cm3": 2.2e+20, "valence_top_at": "zone-boundary point k = (0, 0.5, 0.5)", "distance_to_the_next_valence_band_eV": 0.23}, "structure": {"cell": {"a": 5.125, "b": 7.8, "c": 12.433, "alpha": 77.89, "beta": 88.11, "gamma": 89.76}, "sites": [["Ag", "1a", 0, 0, 0], ["Ag", "1g", 0, 0.5, 0.5], ["B", "2i", 0.0717, 0.1079, 0.6989], ["C", "2i", 0.3075, 0.3086, 0.0311], ["C", "2i", 0.3376, 0.3271, 0.9181], ["C", "2i", 0.3453, 0.3447, 0.3296], ["C", "2i", 0.4957, 0.531, 0.6378], ["C", "2i", 0.4614, 0.185, 0.3706], ["C", "2i", 0.4745, 0.7868, 0.9256], ["N", "2i", 0.2959, 0.6094, 0.5809], ["N", "2i", 0.3263, 0.782, 0.5766], ["N", "2i", 0.3212, 0.8241, 0.0067], ["N", "2i", 0.4385, 0.7532, 0.1008], ["H", "2i", 0.1489, 0.3562, 0.0756], ["H", "2i", 0.2191, 0.3889, 0.8509], ["H", "2i", 0.1705, 0.3668, 0.283], ["H", "2i", 0.1921, 0.8678, 0.5388], ["H", "2i", 0.4117, 0.0536, 0.3643], ["H", "2i", 0.3572, 0.7691, 0.1736], ["H", "2i", 0.4217, 0.8325, 0.8413], ["H", "2i", 0.5139, 0.3904, 0.6517], ["F", "2i", 0.0456, 0.1009, 0.587], ["F", "2i", 0.0209, 0.0471, 0.2342], ["F", "2i", 0.075, 0.7491, 0.2788], ["F", "2i", 0.3346, 0.133, 0.7177]], "relaxed_in": "r²SCAN+rVV10", "starting_structure": "a measured one from the Crystallography Open Database"}, "ground_state": {"method": "r²SCAN+rVV10", "program": "dft", "energy_above_hull_meV_per_atom": 230, "magnetic_order": "none"}, "notes_on_the_results": {"notes": ["Electrons, whose edge lies at the zone-boundary point k = (0.5, −0.5, 0): 1.34 mₑ at 18° from the normal to the bc plane, 2.05 at 18° from b and 62 normal to the ab plane, with a harmonic mean of 2.40. Their density-of-states mass, with all bands and valleys, is 4.13 mₑ. At the edge's own wavevector, the next band lies 0.61 eV higher. Among the states within 0.1 eV of the edge, that vertical distance falls to about 0.25 eV.", "Holes, whose edge lies at the zone-boundary point k = (0, 0.5, 0.5): 0.97 mₑ at 4° from [110], 8.33 at 28° from [1−10] and 76000 normal to the ab plane, with a harmonic mean of 2.60. Their density-of-states mass, with all bands and valleys, is 4.24 mₑ. At the edge's own wavevector, the next band lies 0.43 eV lower. Among the states within 0.1 eV of the edge, that vertical distance falls to about 0.23 eV.", "HSE06 puts the conduction bottom at Γ, so the electrons' masses may differ from these.", "The remaining notes are on the crystal's structure and ground state.", "Its volume ends 11% smaller than in the measured structure from which it began. The calculation leaves out thermal and zero-point expansion."]}, "run_times": {"this_property": ["r²SCAN+rVV10 single point with band energies, 5 runs (48 atoms, 24 k-points): from 23 s (bands at 61 k-points) to 81 s (bands at 267 k-points) on 16 vCPUs (Intel Xeon), summing to 4.6 min.", "BoltzTraP2, band interpolation and Boltzmann transport (48 atoms, 4 bands, 578 irreducible k-points): 5 s on 4 vCPUs (Intel Xeon).", "Together these used 74 vCPU-minutes."]}}